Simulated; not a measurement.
{"formula": "FeGe(OH)6", "space_group": "P1", "property": "a calculation that gave no result", "of": "relaxed structure and ground state", "method": {"name": "BEEF-vdW", "program": "VASP 6.6.1", "in_general": "The crystal is relaxed with density functional theory in VASP, a plane-wave PAW code, using BEEF-vdW, a nonlocal van der Waals functional that was trained on molecules, solids and surfaces, with spin. DFT starts from a learned potential's guess (PET-MAD or PET-OMat) where that lies near the starting structure, and from the starting structure too where the guess goes far. A few collinear magnetic orders are tried wherever a moment survives, and the relaxation keeps the starting symmetry unless such an order lowers it. All this is at 0 K, for perfectly ordered crystals, without zero-point energy, spin–orbit coupling or a Hubbard U. VASP gives the energies, forces and stresses, and our own optimiser moves the atoms and the cell, with the stress corrected for the finite cutoff.", "caveats": ["The real crystal is in P4₂/n, with its H disordered. This is an ordered model of it."]}, "notes": ["Its times may leave out other runs that it had begun."], "structure": {"relaxed_in": null, "starting_structure": "one from the Crystallography Open Database (Ross et al., American Mineralogist, 1988), to which we added H by geometry", "before_relaxation": {"space_group": "P1", "cell": {"a": 7.488, "b": 7.594, "c": 7.594, "alpha": 90, "beta": 90, "gamma": 90}, "sites": [["Fe", "1a", 0, 0, 0], ["Fe", "1a", 0, 0.5, 0.5], ["Fe", "1a", 0.5, 0, 0.5], ["Fe", "1a", 0.5, 0.5, 0], ["Ge", "1a", 0, 0, 0.5], ["Ge", "1a", 0, 0.5, 0], ["Ge", "1a", 0.5, 0, 0], ["Ge", "1a", 0.5, 0.5, 0.5], ["O", "1a", 0.065, 0.073, 0.268], ["O", "1a", 0.065, 0.427, 0.232], ["O", "1a", 0.083, 0.733, 0.057], ["O", "1a", 0.083, 0.767, 0.443], ["O", "1a", 0.233, 0.063, 0.579], ["O", "1a", 0.233, 0.437, 0.921], ["O", "1a", 0.267, 0.079, 0.937], ["O", "1a", 0.267, 0.421, 0.563], ["O", "1a", 0.417, 0.557, 0.267], ["O", "1a", 0.417, 0.943, 0.233], ["O", "1a", 0.435, 0.732, 0.573], ["O", "1a", 0.435, 0.768, 0.927], ["O", "1a", 0.565, 0.232, 0.073], ["O", "1a", 0.565, 0.268, 0.427], ["O", "1a", 0.583, 0.057, 0.767], ["O", "1a", 0.583, 0.443, 0.733], ["O", "1a", 0.733, 0.579, 0.437], ["O", "1a", 0.733, 0.921, 0.063], ["O", "1a", 0.767, 0.563, 0.079], ["O", "1a", 0.767, 0.937, 0.421], ["O", "1a", 0.917, 0.233, 0.557], ["O", "1a", 0.917, 0.267, 0.943], ["O", "1a", 0.935, 0.573, 0.768], ["O", "1a", 0.935, 0.927, 0.732], ["H", "1a", 0.0227, 0.1965, 0.2717], ["H", "1a", 0.098, 0.7688, 0.3135], ["H", "1a", 0.1963, 0.4359, 0.2196], ["H", "1a", 0.2124, 0.7271, 0.0308], ["H", "1a", 0.216, 0.0491, 0.7075], ["H", "1a", 0.2178, 0.462, 0.7939], ["H", "1a", 0.2824, 0.2997, 0.5176], ["H", "1a", 0.2879, 0.2068, 0.9522], ["H", "1a", 0.2896, 0.9767, 0.2244], ["H", "1a", 0.303, 0.7289, 0.5668], ["H", "1a", 0.4159, 0.6869, 0.2785], ["H", "1a", 0.4747, 0.7769, 0.803], ["H", "1a", 0.5237, 0.2194, 0.1962], ["H", "1a", 0.5886, 0.3134, 0.7201], ["H", "1a", 0.6963, 0.2832, 0.4233], ["H", "1a", 0.7091, 0.021, 0.7825], ["H", "1a", 0.7216, 0.7069, 0.4594], ["H", "1a", 0.726, 0.7974, 0.0222], ["H", "1a", 0.7762, 0.9521, 0.2918], ["H", "1a", 0.7836, 0.5463, 0.2072], ["H", "1a", 0.7914, 0.2798, 0.9815], ["H", "1a", 0.8034, 0.5682, 0.7798], ["H", "1a", 0.9015, 0.2142, 0.6851], ["H", "1a", 0.9726, 0.8023, 0.7243]]}}, "notes_on_the_results": {"notes": ["It was stopped before it finished."]}, "run_times": {"this_calculation": ["The learned potential PET-OMat, first guess at the structure, which DFT may not use (56 atoms): 25 s on 4 vCPUs (AMD EPYC).", "VASP, BEEF-vdW single point, 13 runs (56 atoms): from 12 min (3×3×3 k-mesh, light settings) to 4.7 h (4×4×4 k-mesh, spin-polarised) on 32 vCPUs, summing to 19 h.", "The learned potential PET-OMat, finite-difference Hessian to precondition DFT's relaxation, 5 runs (56 atoms): 35 to 56 s each on 4 vCPUs, summing to 3.9 min.", "VASP, BEEF-vdW relaxation, 4 runs (56 atoms, spin-polarised): from 77 min (48 k-points, 3 steps) to 7.1 h (3×3×3 k-mesh, 10 steps) on 32 vCPUs (AMD EPYC), summing to 18 h.", "VASP, BEEF-vdW relaxation, unfinished (56 atoms, 48 k-points, spin-polarised): 5.0 h on 32 vCPUs (AMD EPYC).", "Together these used 1362 vCPU-hours."]}}